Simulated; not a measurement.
{"formula": "Ca(OH)2", "space_group": "P-3m1", "property": "the optical frequencies, with the atoms that move in each", "method": {"name": "lattice dynamics at Γ, starting from the crystal as relaxed in r²SCAN0", "program": "our DFT code", "run_in": "r²SCAN0", "as_run": ["Our DFT code calculated the vibrations at Γ by perturbation theory in r²SCAN0, for the relaxed crystal."], "in_general": "The harmonic frequencies at the zone centre of the primitive cell are calculated in the ground state's own method and magnetic order, for a metal or an insulator. They leave out the longitudinal shift, anharmonicity and the rest of the zone, so they can't show that a crystal is stable. Against 15 or more crystals' measurements, r²SCAN's and HSE06's highest frequency was typically 2 or 3% off, more if soft. Our DFT code gives the force constants, or VASP the forces on displaced atoms, from which our own scripts take them. The scripts impose the crystal's symmetry and the acoustic sum rule, and find the modes."}, "notes": ["Our DFT code calculated the vibrations at Γ by perturbation theory in r²SCAN0, for the relaxed crystal."], "values": {"lowest_optical_vibration_at_Γ_in_cm⁻¹": 260, "highest_vibration_at_Γ_without_the_longitudinal_shift_in_cm⁻¹": 3925}, "structure": {"cell": {"a": 3.573, "c": 4.852}, "sites": [["Ca", "1a", 0, 0, 0], ["O", "2d", "1/3", "2/3", 0.235], ["H", "2d", "1/3", "2/3", 0.4317]], "relaxed_in": "r²SCAN0", "starting_structure": "a measured one from the Crystallography Open Database"}, "notes_on_the_results": {"notes": ["Optical vibrations at Γ in cm⁻¹, each with the element that has the largest share of its kinetic energy: 260 (×2, 99% O), 294 (×2, 57% O), 359 (51% O), 367 (×2, 95% H), 375 (94% O), 711 (×2, 99% H), 3907 (94% H), 3925 (94% H). In a polar crystal these are the transverse frequencies.", "Each element's frequency in cm⁻¹, if one of its atoms moved in every primitive cell, all in step, with the other atoms held, as a root mean square over sites and directions: Ca 219, O 608 and H 2242. That leaves out the forces between an atom and its own copies, the nearest 3.6 Å away, so an atom that moved alone could be far faster. The root mean square of all the frequencies at Γ, with the three acoustic ones as zero, is 1473 cm⁻¹."]}, "run_times": {"this_calculation": ["Our DFT code, r²SCAN0 DFPT Γ-point phonons with their ground state (5 atoms, 240 k-points): 2.7 min on 16 vCPUs (AMD EPYC)."]}}